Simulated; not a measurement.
{"property": "XPS core-level shifts at a defect", "host": "germanium", "formula": "Ge", "space_group": "Fd-3m", "defect": "S on a site of Ge next to Sb on a site of Ge", "symbol": "S_Ge–Sb_Ge(+1)", "charge": 1, "series": ["Core-level shifts of S in germanium", "Core-level shifts of Sb in germanium", "Core-level shifts of the host's atoms around a guest on a site of Ge next to Sb on a site of Ge in germanium"], "method": "Every value is calculated by DFT, and not measured, in the plane-wave PAW program VASP 6.6.1. The cell has 216 sites, on the measured lattice (at 298 K, doi:10.1107/S0021889875010965), with one mean-value k-point, a cutoff of 410 eV, a finer grid for the density than usual and the PAW files Ge_GW, S_GW and Sb_d_GW. The Ge that gets a hole has Ge_d_GW instead, whose d shell is in the valence, both with the hole and without, but not in the relaxation or the table of atoms. The start is the lowest state of this charge in an earlier search of many sites, shapes and spins, in r²SCAN and HSE06. Its relaxation is in the meta-GGA r²SCAN, as a closed shell. That state's bonds, charges and core levels are used to choose at most three atoms, within 5.5 Å of the defect. On that structure, r²SCAN, the screened hybrid HSE06 and the GGA PBEsol give each one's binding energy as the difference of two total energies (ΔSCF), without and with a whole core hole. Its electron leaves the cell, the valence electrons relax, and the atoms and the other core electrons are held. The hole has no spin, and there is no spin–orbit coupling. Such an energy holds a constant of the PAW file, so only its shift is given, from a reference in the same supercell. Our own code aligns each cell with the perfect one by its far atoms' core levels, and takes out the potential of a charged defect's images, as Kumagai and Oba's point charges (Phys. Rev. B 89, 195205) in the crystal's calculated static permittivity. Bader charges are from critic2, with the smooth valence density summed in the whole density's basins, so they can differ from all-electron ones. The warm-ups start from neutral atoms' density, which in a charged cell draws a harmless warning from VASP's mixer (BRMIX).", "definitions": "A positive shift is to a higher binding energy. It's that between two peaks of one sample, with one Fermi level, in the limit of few defects. A defect that moves the Fermi level also moves all the peaks together, which isn't counted. A charged defect's own potential is counted, with no screening by free carriers or by a nearby defect of the other sign. The initial-state part is from the Kohn–Sham core level in the ground state, and the screening part is the rest, which is negative where the electrons screen the hole better than at the reference. The final state is the one that an SCF with a closed shell reached, and there are no satellites, widths or intensities. Few atoms lie beside a dilute defect, so a shift doesn't show that its peak could be seen. A small v is a vacancy.", "lab_check": "This method missed its lab check, whose mark was a mean miss of 25%. On 36 shifts of a host's atom with one or two known bonds changed, r²SCAN's mean miss was 0.63 eV, or 56% of the measured shifts' mean size (59% in HSE06 and 52% in PBEsol). Of the 34 that were measured at 0.3 eV or more, it gave 33 the right sign and 1 almost no shift, but it gave the smaller shift of Si–H in silicon the wrong sign. All are lines of O, C, Si, Ge or As, so no metal's line was checked, and none was measured at a lone defect in a bulk crystal. They are of the same bond at a surface, at an interface or in a film, where its strain, screening and charge differ. Our shift was too large in 13 of the 14 where our defect was charged (mostly O–H), and too small in 15 of the 22 where it was neutral. On 6 shifts between two forms of a guest, mostly in heavily doped or implanted samples, r²SCAN's mean miss was 2.55 eV (89%), with every sign right. Most of that miss is from two shifts in SiO₂ between forms of opposite charge, which it made about 2.5 times too large.", "known_error": "In our tests in r²SCAN, a cell about twice as large moved 35 shifts at 16 charged defects by a mean 0.02 eV (1.5% of their mean size) and at most 0.08, and 12 shifts at 6 neutral ones by a mean 0.04 eV (6%) and at most 0.15, at a deep defect in silicon. A cutoff of 600 eV with harder PAW files for the light elements moved 20 shifts by a mean 0.01 eV (0.7%). Like atoms' core levels in the perfect cells differ by up to 0.04 eV, and mostly by under 0.01, so a shift of under 0.1 eV means little. Searching 61 defects again, with three times the random moves, found a lower state at 7 of their 183 stable charges (4%).", "notes": ["With one k-point, atoms that should be alike beside a deep defect in silicon can differ in their places and shifts, and the most shifted of them is the one given. This host's narrow gap probably gives it the same error.", "In our tests on a few gas molecules, the frozen core of this PAW file for S made S 2p shifts about 6% larger than all-electron ΔSCF's in PySCF."], "lines": [{"line": "S 2p", "atom": "S1", "which": "the defect's own S", "neighbours_in_r²SCAN": "3 Ge at 2.39 Å", "Bader_charge_in_r²SCAN_e": -0.8, "against": "the line of S_Ge(0) in the same crystal", "note": "With the hole the far atoms feel only part of the charge that they do of a hole in the perfect crystal (66% in PBEsol). So some charge may have fallen towards that hole, or another final state may lie close by, and this shift is less sure. With the hole in the reference the lowest empty level lies only 0.03 eV in PBEsol above the highest filled one, at this k-point. So some charge may have fallen towards that hole, or another final state may lie close by, and this shift is less sure.", "shift_eV": {"r²SCAN": 0.13, "HSE06": 0.15, "PBEsol": 0.09}, "agreement_between_methods": "The three methods don't settle the sign, as at least one is within 0.1 eV of zero. They span 0.06 eV, or 49% of their mean size.", "parts_in_r²SCAN_eV": {"initial_state": 0.1, "screening": 0.03}, "alignment_and_images_included_in_r²SCAN_eV": 0.17, "reference_sites_in_r²SCAN": [{"neighbours": "3 Ge at 2.38 Å", "Bader_charge_e": -0.79}]}, {"line": "Sb 3d", "atom": "Sb2", "which": "the defect's own Sb", "neighbours_in_r²SCAN": "3 Ge at 2.61 to 2.62 Å and 1 S at 3.31 Å", "Bader_charge_in_r²SCAN_e": 0.03, "against": "the line of Sb_Ge(+1) in the same crystal", "shift_eV": {"r²SCAN": -0.81, "HSE06": -0.81, "PBEsol": -0.71}, "agreement_between_methods": "The three methods agree on the sign. They span 0.10 eV, or 13% of their mean size.", "parts_in_r²SCAN_eV": {"initial_state": -0.86, "screening": 0.05}, "alignment_and_images_included_in_r²SCAN_eV": -0.01, "reference_sites_in_r²SCAN": [{"neighbours": "4 Ge at 2.62 to 2.63 Å", "Bader_charge_e": -0.01}]}, {"line": "Ge 2p", "atom": "Ge5", "which": "the Ge whose bonds the defect changes most, or one of several such, which is on or near a site of its own, 2.4 Å from the nearest part of the defect", "neighbours_in_r²SCAN": "1 S at 2.39 Å and 3 Ge at 2.44 to 2.47 Å", "Bader_charge_in_r²SCAN_e": 0.25, "against": "the line of Ge in the perfect crystal", "note": "With the hole the lowest empty level lies only 0.14 eV in PBEsol above the highest filled one, at this k-point, and the far atoms feel only part of the charge that they do of a hole in the perfect crystal (74% in r²SCAN and 67% in PBEsol). So some charge may have fallen towards that hole, or another final state may lie close by, and this shift is less sure.", "shift_eV": {"r²SCAN": 0.71, "HSE06": 0.79, "PBEsol": 0.58}, "agreement_between_methods": "The three methods agree on the sign. They span 0.21 eV, or 30% of their mean size.", "parts_in_r²SCAN_eV": {"initial_state": 0.7, "screening": 0.01}, "alignment_and_images_included_in_r²SCAN_eV": 0.17, "reference_sites_in_r²SCAN": [{"neighbours": "4 Ge at 2.45 Å", "Bader_charge_e": 0.0}]}], "structure_in_r²SCAN": {"shape": "One S lies between the sites, with 3 Ge at 2.39 Å. One Sb lies on a 4-fold site of Ge, with 3 Ge at 2.61 to 2.62 Å and 1 S at 3.31 Å. A 4-fold site of Ge is empty, 1.08 Å from the S and 2.23 Å from the Sb. Those two atoms are 3.31 Å apart.", "largest_force_eV_per_Å": 0.02, "triplet_above_the_closed_shell_at_this_structure_and_k_point_eV": 0.67, "references": {"S_Ge(0)": "One S lies between the sites, with 3 Ge at 2.38 Å. A 4-fold site of Ge is empty, 1.08 Å from the S.", "Sb_Ge(+1)": "One Sb lies on a 4-fold site of Ge, with 4 Ge at 2.62 to 2.63 Å."}, "primitive_cell_Å": ["0.0000 2.8289 -2.8289", "-2.8285 -2.8288 0.0000", "0.0000 2.8289 2.8289"], "supercell_matrix": [[3, 6, 3], [3, 0, 3], [3, 0, -3]], "nearest_image_Å": 17}, "run_times": ["r²SCAN relaxation in VASP, with core levels and a triplet's single point, 3 runs (216 atoms): 1,543 to 1,957 s each on 16 vCPUs (AMD EPYC, Intel Xeon).", "r²SCAN relaxation of the perfect cell in VASP, with core levels (216 atoms): 403 s on 16 vCPUs (AMD EPYC).", "r²SCAN single point in VASP, and its Bader charges in critic2, 4 runs (216 atoms): 734 to 1,443 s each on 16 vCPUs (AMD EPYC, Intel Xeon).", "r²SCAN single points without a core hole and with each, in VASP, from a semilocal warm-up, 5 runs (216 atoms): 804 to 1,432 s each on 16 vCPUs (AMD EPYC, Intel Xeon).", "HSE06 single point without a core hole, in VASP, from a semilocal warm-up, 6 runs (216 atoms): 1,335 to 3,613 s each on 16 vCPUs (AMD EPYC, Intel Xeon).", "HSE06 single point with a core hole, in VASP, from a semilocal warm-up, 6 runs (216 atoms): 1,590 to 2,888 s each on 16 vCPUs (AMD EPYC, Intel Xeon).", "PBEsol single points without a core hole and with each, in VASP, from a semilocal warm-up, 5 runs (216 atoms): 379 to 847 s each on 16 vCPUs (AMD EPYC).", "PBEsol single point without a core hole, in VASP, from a semilocal warm-up (216 atoms): 180 s on 16 vCPUs (AMD EPYC)."]}